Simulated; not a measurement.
{"formula": "C6H6N4Ni", "space_group": "Pbcn", "property": "effective masses", "method": {"name": "r²SCAN+rVV10 without spin–orbit coupling or phonons, as the bare bands' conductivity masses, averaged over each edge's carriers at 300 K", "program": "The DFT code and BoltzTraP2 26.3.1"}, "notes": ["The layers lie in the ab plane.", "A carrier's mass is the harmonic mean over directions.", "The distance to the next band is the least at one k-point, among the states within 0.1 eV of the edge.", "A density-of-states mass gives the effective density of states at 300 K, and can lie under the conductivity mass where a band isn't parabolic.", "Values are capped at 50 mₑ. A heavier mass is only rough, and the interpolation's noise can make it far too light.", "Coordinates of k are in the reciprocal axes of the conventional cell.", "The remaining notes are on the crystal's structure and ground state.", "The gap in r²SCAN+rVV10 is typically 20 to 30% too narrow, by our tests."], "caution": "Some of these results are doubtful; see the notes after them.", "structure": {"cell": {"a": 7.31, "b": 8.716, "c": 10.264}, "sites": [["Ni", "4c", 0, 0.0659, 0.25], ["C", "8d", 0.1076, 0.3118, 0.4247], ["C", "8d", 0.2148, 0.2098, 0.7568], ["C", "8d", 0.2286, 0.4321, 0.4256], ["N", "8d", 0.1456, 0.223, 0.3179], ["N", "8d", 0.1595, 0.0819, 0.8185], ["H", "8d", -0.003, 0.2837, 0.4902], ["H", "8d", 0.1563, 0.2518, 0.6675], ["H", "8d", 0.2428, 0.4752, 0.9942]], "relaxed_in": "r²SCAN+rVV10", "starting_structure": "a measured one from the Crystallography Open Database"}, "values": {"electron_mass_mₑ": 1.3, "electron_masses_by_direction_mₑ": {"along b": 0.76, "along a": 1.0, "along c": "over 50"}, "electron_mass_within_layers_mₑ": 0.87, "electron_density_of_states_mass_mₑ": 2.6, "effective_density_of_conduction_states_at_300_K_per_cm3": 1e+20, "conduction_bottom_at": "Γ", "distance_to_the_next_conduction_band_eV": 0.0, "hole_mass_mₑ": "over 50", "hole_masses_by_direction_mₑ": {"along c": "over 50", "along a": "over 50", "along b": "over 50"}, "hole_mass_within_layers_mₑ": "over 50", "hole_density_of_states_mass_mₑ": 32, "effective_density_of_valence_states_at_300_K_per_cm3": 4.6e+21, "valence_top_at": "Γ", "distance_to_the_next_valence_band_eV": 0.0}, "ground_state": {"method": "r²SCAN+rVV10", "program": "dft", "energy_above_hull_meV_per_atom": 160, "magnetic_order": "none"}, "notes_on_the_results": {"notes": ["Electrons, whose edge lies at Γ: 0.76 mₑ along b, 1.03 along a and 59 along c, with a harmonic mean of 1.30. Within the layers the mass runs from 0.76 mₑ along b to 1.03 along a, with a harmonic mean of 0.87. Their density-of-states mass, with all bands and valleys, is 2.58 mₑ. At the edge's own wavevector, the next band lies 0.03 eV higher. Among the states within 0.1 eV of the edge, that vertical distance falls to zero.", "Holes, whose edge lies at Γ: 57 mₑ along c, 180 along a and 370 along b, with a harmonic mean of 120. Within the layers the mass runs from 180 mₑ along a to 370 along b, with a harmonic mean of 250. Their density-of-states mass, with all bands and valleys, is 32.1 mₑ. At the edge's own wavevector, the next band lies 0.02 eV lower. Among the states within 0.1 eV of the edge, that vertical distance falls to zero.", "HSE06 puts the valence top at zone-boundary point k = (0.5, 0.5, 0), so the holes' masses may differ from these.", "The gap of these bands, 2.15 eV, is well under HSE06's with spin–orbit coupling, 4.25, but HSE06 can overstate the gaps of such compounds, so either may be the nearer.", "A check of the slopes at some points suggests that the interpolation makes the holes about 10% too heavy."], "on_the_method": {"known_error": "We have no test on bands as narrow as its holes', whose masses depend strongly on the functional, and whose real carriers often hop as small polarons."}}, "run_times": {"this_property": ["r²SCAN+rVV10 single point with band energies, 5 runs (68 atoms, 16 k-points): from 20 s (bands at 24 k-points) to 77 s (bands at 172 k-points) on 16 vCPUs (AMD EPYC), summing to 4.7 min.", "BoltzTraP2, band interpolation and Boltzmann transport (68 atoms, 14 bands, 282 irreducible k-points): 4 s on 4 vCPUs (AMD EPYC).", "Together these used 75 vCPU-minutes."]}}